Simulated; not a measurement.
{"formula": "SmBiW2O9", "space_group": "Pnma", "property": "the gap and the moments in HISS, a hybrid with two range separations", "method": {"name": "a middle-range hybrid, starting from the crystal as relaxed in r²SCAN", "program": "dft", "run_in": "HISS", "in_general": "HISS has exact exchange only at middle range (Lucero et al., 2012). Spin–orbit coupling and zero-point motion are left out. Allowing for those, in our tests it usually beat HSE06 in main-group semiconductors above 1.5 eV (tetrahedral ones mostly within 0.3), copper and silver halides, and wide-gap ionic crystals, though there it stays too narrow. Narrower gaps were too wide, and transition-metal oxides' by up to 3 eV. The DFT code gives the levels and the moments, and our own scripts find the band edges among them.", "caveats": ["The 4f electrons of Sm are held in the core, so these bands lack their levels, some of which may really lie inside a gap.", "Spin–orbit coupling, which is left out, may narrow this gap. In our tests on 266 insulators with bismuth, pooled over methods from PBE and r²SCAN to hybrids and G₀W₀, it took 0.45 eV off the gap in the median, and up to 1.7.", "The authors of HISS fitted its three parameters partly to the band gaps of a small set of solids, and this crystal may have been among them.", "Our PAW files hold the 4f electrons of Sm in the core, as those of a trivalent ion, so its 4f moments and levels are left out unless a method treats that shell by name."]}, "notes": ["The DFT code calculated the crystal as relaxed in r²SCAN, with no atom moved, in HISS, which has exact exchange only at middle range, on PBE: at most 36%, where two electrons are 0.8 Å apart, and none where they meet or are far apart.", "The 4f electrons of Sm are held in the core, so these bands lack their levels, some of which may really lie inside a gap."], "values": {"band_gap_by_HISS_in_eV": 4.99, "excess_of_the_least_direct_gap_over_the_band_gap_by_HISS_in_eV": 0.17}, "structure": {"cell": {"a": 32.444, "b": 5.67, "c": 4.005}, "sites": [["Sm", "4c", 0.167, 0.25, 0.2313], ["Bi", "4c", 0.0273, 0.25, 0.8032], ["W", "4c", 0.2938, 0.25, 0.2962], ["W", "4c", 0.422, 0.25, 0.7955], ["O", "4c", 0.24, 0.25, 0.2226], ["O", "4c", 0.2978, 0.25, 0.7402], ["O", "4c", 0.4277, 0.25, 0.2397], ["O", "8d", 0.0284, 0.5228, 0.2332], ["O", "8d", 0.1114, 0.5041, 0.2325], ["O", "8d", 0.1789, 0.0237, 0.7271]], "relaxed_in": "r²SCAN", "starting_structure": "a measured one from the Crystallography Open Database"}, "notes_on_the_results": {"notes": ["Band gap (HISS): 4.99 eV, indirect, from a point near k = (0, 0.31, 0) to a point near k = (0, 0, 0.41). The least direct gap is 5.16 eV, at a point near k = (0, 0, 0.44). Spin–orbit coupling, which is left out, may narrow this gap. In our tests on 266 insulators with bismuth, pooled over methods from PBE and r²SCAN to hybrids and G₀W₀, it took 0.45 eV off the gap in the median, and up to 1.7. r²SCAN's own gap is 3.50 eV, from a point near k = (0.35, 0.35, 0.5) to Γ, and its least direct gap is 3.67 eV. Here k is in the reciprocal axes of the conventional cell."]}, "run_times": {"this_calculation": ["HISS single point with band energies (52 atoms, 18 k-points, bands at 11 k-points): 14 min on 32 vCPUs (AMD EPYC)."]}}